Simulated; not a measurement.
{"formula": "HgCdTe2", "space_group": "Pnma", "property": "infrared spectrum", "method": {"name": "r²SCAN+rVV10, from the harmonic vibrations at Γ and the Born charges, with the response to a field in r²SCAN", "program": "dft", "known_error": "In our tests of r²SCAN on 200 measured infrared and Raman lines of 41 crystals, half of the frequencies were within 1.6% and nine in ten within 7%, soft ones worst, but no intensity was compared with a measurement."}, "notes": ["By symmetry, the optical modes are 8Ag + 4B1g + 8B2g + 4B3g, seen in Raman spectra alone; 7B1u + 3B2u + 7B3u, seen in infrared spectra alone; and 4Au, seen in neither.", "Only a few kinds of bond are examined in naming a mode's motion, so it may also stretch others.", "The lines are at their harmonic, transverse frequencies. Stability away from Γ wasn't calculated. Intensities are areas, averaged over directions and for a mole of the formula as it's written. A relative one has the largest as 100, and is null where symmetry forbids the line. Brackets give the direction of the field that is absorbed. Only the main shares of the kinetic energy are given.", "The values leave out spin–orbit coupling.", "The remaining notes are on the crystal's structure and ground state.", "Without spin–orbit coupling, a narrow gap in r²SCAN+rVV10 of a compound of Sb, Te, Hg or Tl can be too wide as well as too narrow.", "With spin–orbit coupling a gap in r²SCAN+rVV10 is usually too narrow, so it needn't be nearer the real one than the gap without."], "caution": "Some of these results are doubtful; see the notes after them.", "values": {"infrared_active_lines": 17, "strongest_line_cm-1": 128, "its_intensity_km_per_mol": 163, "total_intensity_km_per_mol": 446, "highest_polar_longitudinal_frequency_cm-1": 176, "lines": [{"frequency_cm-1": 12, "symmetry": "Au", "relative_intensity": null, "raman_active": false, "kinetic_energy": "Hg 58%, Te 34%"}, {"frequency_cm-1": 13, "symmetry": "B1u (∥ c)", "relative_intensity": 0, "raman_active": false, "kinetic_energy": "Hg 48%, Te 36%, Cd 16%"}, {"frequency_cm-1": 16, "symmetry": "B3g", "relative_intensity": null, "raman_active": true, "kinetic_energy": "Hg 53%, Te 35%"}, {"frequency_cm-1": 18, "symmetry": "B1g", "relative_intensity": null, "raman_active": true, "kinetic_energy": "Hg 69%, Te 30%"}, {"frequency_cm-1": 20, "symmetry": "B2u (∥ b)", "relative_intensity": 0, "raman_active": false, "kinetic_energy": "Te 38%, Hg 33%, Cd 29%"}, {"frequency_cm-1": 20, "symmetry": "B3u (∥ a)", "relative_intensity": 0, "raman_active": false, "kinetic_energy": "Te 44%, Hg 34%, Cd 22%"}, {"frequency_cm-1": 21, "symmetry": "B1g", "relative_intensity": null, "raman_active": true, "kinetic_energy": "Te 50%, Cd 50%"}, {"frequency_cm-1": 23, "symmetry": "Au", "relative_intensity": null, "raman_active": false, "kinetic_energy": "Te 47%, Cd 43%"}, {"frequency_cm-1": 25, "symmetry": "B2g", "relative_intensity": null, "raman_active": true, "kinetic_energy": "Hg 42%, Cd 31%, Te 27%"}, {"frequency_cm-1": 26, "symmetry": "Ag", "relative_intensity": null, "raman_active": true, "kinetic_energy": "Hg 40%, Cd 34%, Te 25%"}, {"frequency_cm-1": 27, "symmetry": "B3g", "relative_intensity": null, "raman_active": true, "kinetic_energy": "Te 44%, Cd 39%, Hg 16%"}, {"frequency_cm-1": 31, "symmetry": "Ag", "relative_intensity": null, "raman_active": true, "kinetic_energy": "Hg 65%, Cd 20%"}, {"frequency_cm-1": 32, "symmetry": "B2g", "relative_intensity": null, "raman_active": true, "kinetic_energy": "Hg 61%, Cd 28%"}, {"frequency_cm-1": 40, "symmetry": "Ag", "relative_intensity": null, "raman_active": true, "kinetic_energy": "Hg 37%, Cd 34%, Te 28%"}, {"frequency_cm-1": 43, "symmetry": "B3u (∥ a)", "relative_intensity": 2, "raman_active": false, "kinetic_energy": "Hg 60%, Te 31%"}, {"frequency_cm-1": 49, "symmetry": "B2g", "relative_intensity": null, "raman_active": true, "kinetic_energy": "Te 49%, Hg 38%"}, {"frequency_cm-1": 55, "symmetry": "B1u (∥ c)", "relative_intensity": 0, "raman_active": false, "kinetic_energy": "Hg 52%, Te 36%"}, {"frequency_cm-1": 66, "symmetry": "Ag", "relative_intensity": null, "raman_active": true, "kinetic_energy": "Te 70%, Cd 25%"}, {"frequency_cm-1": 67, "symmetry": "B1u (∥ c)", "relative_intensity": 4, "raman_active": false, "kinetic_energy": "Cd 55%, Te 42%"}, {"frequency_cm-1": 72, "symmetry": "B2g", "relative_intensity": null, "raman_active": true, "kinetic_energy": "Te 51%, Cd 48%"}, {"frequency_cm-1": 78, "symmetry": "B3u (∥ a)", "relative_intensity": 4, "raman_active": false, "kinetic_energy": "Cd 65%, Te 28%"}, {"frequency_cm-1": 95, "symmetry": "B3u (∥ a)", "relative_intensity": 10, "raman_active": false, "kinetic_energy": "Te 79%, Hg 20%"}, {"frequency_cm-1": 98, "symmetry": "B2g", "relative_intensity": null, "raman_active": true, "kinetic_energy": "Te 69%, Hg 22%"}, {"frequency_cm-1": 99, "symmetry": "Ag", "relative_intensity": null, "raman_active": true, "kinetic_energy": "Te 74%, Cd 15%"}, {"frequency_cm-1": 105, "symmetry": "B1u (∥ c)", "relative_intensity": 0, "raman_active": false, "kinetic_energy": "Te 64%, Cd 20%, Hg 16%"}, {"frequency_cm-1": 114, "symmetry": "B1u (∥ c)", "relative_intensity": 7, "raman_active": false, "kinetic_energy": "Te 72%, Cd 15%"}, {"frequency_cm-1": 114, "symmetry": "B2g", "relative_intensity": null, "raman_active": true, "kinetic_energy": "Te 79%"}, {"frequency_cm-1": 121, "symmetry": "B3u (∥ a)", "relative_intensity": 4, "raman_active": false, "kinetic_energy": "Te 67%, Hg 20%"}, {"frequency_cm-1": 122, "symmetry": "Ag", "relative_intensity": null, "raman_active": true, "kinetic_energy": "Te 66%, Hg 20%"}, {"frequency_cm-1": 128, "symmetry": "B2u (∥ b)", "relative_intensity": 100, "raman_active": false, "kinetic_energy": "Te 62%, Hg 28%", "motion": "stretches Hg–Te"}, {"frequency_cm-1": 129, "symmetry": "B1g", "relative_intensity": null, "raman_active": true, "kinetic_energy": "Te 62%, Hg 26%", "motion": "stretches Hg–Te"}, {"frequency_cm-1": 129, "symmetry": "Au", "relative_intensity": null, "raman_active": false, "kinetic_energy": "Te 68%, Hg 31%", "motion": "stretches Hg–Te"}, {"frequency_cm-1": 131, "symmetry": "B3g", "relative_intensity": null, "raman_active": true, "kinetic_energy": "Te 69%, Hg 30%", "motion": "stretches Hg–Te"}, {"frequency_cm-1": 136, "symmetry": "B1u (∥ c)", "relative_intensity": 19, "raman_active": false, "kinetic_energy": "Te 64%, Hg 34%", "motion": "stretches Hg–Te"}, {"frequency_cm-1": 139, "symmetry": "B3u (∥ a)", "relative_intensity": 53, "raman_active": false, "kinetic_energy": "Te 70%, Hg 24%", "motion": "stretches Hg–Te"}, {"frequency_cm-1": 141, "symmetry": "Au", "relative_intensity": null, "raman_active": false, "kinetic_energy": "Te 51%, Cd 49%", "motion": "stretches Cd–Te"}, {"frequency_cm-1": 142, "symmetry": "B3g", "relative_intensity": null, "raman_active": true, "kinetic_energy": "Te 52%, Cd 48%", "motion": "stretches Cd–Te"}, {"frequency_cm-1": 142, "symmetry": "B2u (∥ b)", "relative_intensity": 13, "raman_active": false, "kinetic_energy": "Te 55%, Cd 41%", "motion": "stretches Cd–Te"}, {"frequency_cm-1": 145, "symmetry": "B1g", "relative_intensity": null, "raman_active": true, "kinetic_energy": "Te 57%, Cd 38%", "motion": "stretches Cd–Te"}, {"frequency_cm-1": 154, "symmetry": "Ag", "relative_intensity": null, "raman_active": true, "kinetic_energy": "Te 75%, Hg 20%", "motion": "stretches Hg–Te"}, {"frequency_cm-1": 158, "symmetry": "B2g", "relative_intensity": null, "raman_active": true, "kinetic_energy": "Te 70%, Hg 29%", "motion": "stretches Hg–Te"}, {"frequency_cm-1": 159, "symmetry": "B3u (∥ a)", "relative_intensity": 8, "raman_active": false, "kinetic_energy": "Cd 63%, Te 37%", "motion": "stretches Cd–Te"}, {"frequency_cm-1": 161, "symmetry": "B1u (∥ c)", "relative_intensity": 50, "raman_active": false, "kinetic_energy": "Cd 60%, Te 40%", "motion": "stretches Cd–Te"}, {"frequency_cm-1": 169, "symmetry": "Ag", "relative_intensity": null, "raman_active": true, "kinetic_energy": "Cd 52%, Te 47%", "motion": "stretches Cd–Te"}, {"frequency_cm-1": 182, "symmetry": "B2g", "relative_intensity": null, "raman_active": true, "kinetic_energy": "Cd 55%, Te 44%", "motion": "stretches Cd–Te"}]}, "structure": {"cell": {"a": 11.419, "b": 4.554, "c": 12.322}, "sites": [["Hg", "4c", 0.1247, 0.25, 0.1047], ["Cd", "4c", 0.045, 0.25, 0.6333], ["Te", "4c", 0.3547, 0.25, 0.0361], ["Te", "4c", 0.5066, 0.25, 0.6458]], "relaxed_in": "r²SCAN+rVV10", "starting_structure": "a calculated one from the Alexandria database"}, "ground_state": {"method": "r²SCAN+rVV10", "program": "dft", "energy_above_hull_meV_per_atom": 126, "magnetic_order": "none"}, "notes_on_the_results": {"notes": ["The Born charges, as means over directions and each element's atoms, are 2.27 for Hg, 2.06 for Cd and −2.17 for Te. A line's dipole needn't follow from the mean Born charges, since their principal values run from 0.77 to 3.07 for Hg, from 1.19 to 2.82 for Cd and from −2.88 to −1.41 for Te.", "The lowest vibration at Γ, at 12 cm⁻¹, is too near zero to tell whether the crystal would distort.", "The remaining notes are on the crystal's structure and ground state.", "Another structure of this formula, one from the Materials Project in space group R3m, lies 122 meV per atom below the crystal.", "The ground state's band edges weren't searched for again with spin–orbit coupling, so its gap with that may be too wide."]}, "run_times": {"this_property": ["r²SCAN+rVV10 finite-difference Γ-point phonons with their ground state (16 atoms, 72 k-points): 2.5 min on 16 vCPUs (AMD EPYC).", "r²SCAN DFPT permittivity and Born charges with their ground state (16 atoms, 72 k-points, further k-points of its own for the field's response): 2.0 min on 16 vCPUs (AMD EPYC).", "Together these used 72 vCPU-minutes."]}}